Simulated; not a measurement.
{"step": "Rh(cyclo[CCHCHCHCH])(CH2CHCHCH2)* → Rh(CH2CHCHCH2)* + cyclo[CCHCHCHCH]*", "face": "Rh(111)", "about": "Part of a network of reactions for the thermal atomic layer deposition of Rh on itself. The slab was cut from the crystal at rev-vdW-DF2's lattice (a = 3.811 Å), and is 6.6 Å thick, with its lowest 50% of atoms held. In rev-vdW-DF2's tests of this slab with Cl, CO and an adatom, a finer k-mesh than the energies' moved an energy of adsorption by up to 0.01 eV (0.6%), a wider cell (where the site was the same) by 0.04 eV (2.1%), and more held layers by 0.06 eV (3.0%), where the percentages are of those energies' mean size. The clean slab has no moment in rev-vdW-DF2, but r²SCAN+rVV10 has a magnetic state that is 3 meV an atom lower, which isn't used.", "method": "Plane-wave PAW DFT in our DFT code. rev-vdW-DF2 made the structures and vibrations, from starts that learned potentials proposed, and r²SCAN+rVV10, optB88-vdW and RPBE are single points on those structures. optB88-vdW is close kin to rev-vdW-DF2, so their agreement shows little, and RPBE has no dispersion, so it binds large fragments too weakly. A star marks what is adsorbed. Each fragment is alone in its cell on a clean face, where a film that grows is crowded and rough. Energies are electronic, with no zero-point energy unless they say so. The slab is Rh100, with its lowest 50 atoms held, in a cell of 1.57 nm² by 25 Å, with a dipole correction. Its k-mesh is 2×2 shifted for structures and 3×3 for energies, which are extrapolated from a Gaussian smearing of 0.2 eV. Each energy had a search for lower electronic states. rev-vdW-DF2's also tested for a magnet, and the other methods have spin only where it found one. Wavenumbers are with the slab held still, so by the reduced mass the stretch of a bond to one of its atoms is too low, by up to about half where that atom is much the lighter. Reactants and products are each at their lowest found, and apart, from runs that aren't among those timed here. Atoms count as bonded within 1.22 times the sum of their covalent radii plus 0.1 Å, and hollows of different stacking aren't told apart.", "search": "The learned potential PET-MAD began 32 scans, and refined the lowest, which it also tried at 24 other places. Another learned potential climbed from 32 copies of the lowest tops. DFT tried 4 of the lowest paths, and a lower one may exist. Moves between sites and conformers are taken to be faster than the step. One calculator jumped between all these structures, which is the likely cause of any warning on its trajectory's energy.", "known_errors": ["Against 15 barriers of small molecules on Ru, Rh, Ir and NiAl, derived from measurements (three are those of functionals that match molecular beams, one of them RPBE), the mean absolute error was 0.41 eV (46% of the mean size) in rev-vdW-DF2, 0.50 (55%) in r²SCAN+rVV10, 0.35 (39%) in optB88-vdW and 0.16 (18%) in RPBE. On average rev-vdW-DF2 put the 7 from the gas 0.56 eV (77%) too low, the 5 splittings on the surface 0.29 eV (31%) too low and the 3 recombinations 0.28 eV (22%) too high. In rev-vdW-DF2, 29 differences between them of over 0.2 eV (0.87 on average) were 58% off, and 86% had the right sign. So rev-vdW-DF2 missed our pass mark (0.2 eV and 25%, with differences under 50% off and 85% right in sign). RPBE met it. Trends between faces are barely tested. No measured case had a halogen, a precursor or a large ligand, or was on Mo or a silicide.", "In all 26 whole reactions that were checked against tabulated enthalpies (of metal halides, carbonyls and RuO₄), all four methods put the way from the gaseous precursor to the film too far uphill, by a mean 1.6 to 1.9 eV a molecule (47% to 57% of the mean size). Their spread doesn't show this error, and how it's shared among the steps is unknown.", "A random 162 steps were searched again on PET-MAD alone, about three times as hard and from another seed. In rev-vdW-DF2 its top was over 0.1 eV lower (about 14% of a typical barrier) in 24, and that much higher in 11. Only 10 of the lower ones were converged saddles that lead to the products, and those were at most 0.5 eV lower.", "As a test of the program alone, VASP made r²SCAN+rVV10 single points on the same structures for 1099 steps of smaller fragments without spin. Its barriers differed from our DFT code's by a mean 0.004 eV (0.6% of their mean size), and by at most 0.03."], "outcome": "The top is a saddle that was converged on DFT's forces, with a negative curvature along its mode. DFT relaxations from its two sides gave the structures before and after it. Those could stop at 0.05 eV/Å, so either may be a shelf and no true minimum.", "top_above_the_reactants_eV": {"rev-vdW-DF2": 0.92, "r²SCAN+rVV10": 0.97, "optB88-vdW": 0.89, "RPBE": 1.01, "range": "0.12 eV, 13% of their mean size (0.08 eV without RPBE)"}, "reaction_energy_eV": {"rev-vdW-DF2": 0.96, "r²SCAN+rVV10": 1.0, "optB88-vdW": 0.91, "RPBE": 0.83, "range": "0.17 eV, 18% of their mean size (0.09 eV without RPBE)", "signs": "agree"}, "rates": {"about": "By transition-state theory, at kT/h over the highest in free energy of the top and the two sides, with no tunnelling, diffusion or count of equivalent paths. Where two fragments meet, a constant is per site, and is to be multiplied by both coverages. The adsorbate's atoms vibrate harmonically on a rigid slab, with imaginary modes and those under 50 cm⁻¹ raised to that, which understates the entropy of what is loosely bound.", "°C": [200, 300, 400], "forward": {"rev-vdW-DF2_zero_point_change_to_the_top_eV": -0.06, "rev-vdW-DF2_prefactor_over_the_top_at_300_°C_per_s": "3.3e+12", "log10_rate_constant_per_s": {"rev-vdW-DF2": [3.4, 5.0, 6.2], "r²SCAN+rVV10": [2.8, 4.5, 5.7], "optB88-vdW": [3.7, 5.2, 6.3], "RPBE": [2.4, 4.2, 5.5], "range": [1.3, 1.0, 0.8], "range_without_RPBE": [0.9, 0.7, 0.6]}}, "backward": {"rev-vdW-DF2_zero_point_change_to_the_top_eV": -0.04, "rev-vdW-DF2_prefactor_over_the_top_at_300_°C_per_s": "9.4e+11", "log10_rate_constant_per_s": {"rev-vdW-DF2": [12.8, 12.7, 12.6], "r²SCAN+rVV10": [12.7, 12.5, 12.5], "optB88-vdW": [12.6, 12.5, 12.4], "RPBE": [10.5, 10.8, 11.0], "range": [2.3, 1.9, 1.6], "range_without_RPBE": [0.2, 0.2, 0.2]}}}, "in_rev-vdW-DF2": {"apart": {"Rh(cyclo[CCHCHCHCH])(CH2CHCHCH2)*": "Rh to 4 Rh; C to 1 Rh (×7)", "Rh(CH2CHCHCH2)*": "Rh to 3 Rh; C to 1 Rh (×2)", "cyclo[CCHCHCHCH]*": "C to 3 Rh; C to 1 Rh (×4)"}, "along_the_path": {"before": {"eV_against_the_top_on_the_structures_mesh": -0.57, "parting_Rh1–C12_Å": 2.08, "bonded": "Rh to 3 Rh; C to 1 Rh (×8)"}, "top": {"eV_against_the_top_on_the_structures_mesh": 0.0, "parting_Rh1–C12_Å": 2.98, "bonded": "Rh to 4 Rh; C to 1 Rh (×7); C to 3 Rh"}, "after": {"eV_against_the_top_on_the_structures_mesh": -0.02, "parting_Rh1–C12_Å": 3.34, "bonded": "Rh to 4 Rh; C to 1 Rh (×7); C to 2 Rh"}}, "at_the_top": {"bonds_to_the_slab_Å": {"Rh1–Rh(s)": [2.43, 2.47, 2.88, 2.88], "C5–Rh(s)": [2.15], "C7–Rh(s)": [2.23], "C9–Rh(s)": [2.14], "C12–Rh(s)": [2.02, 2.52, 2.53], "C13–Rh(s)": [2.07], "C15–Rh(s)": [2.25], "C17–Rh(s)": [2.26], "C19–Rh(s)": [2.13]}, "own_bonds_Å": {"Rh1–C2": 2.03, "C2–C5": 1.47, "C5–C7": 1.46, "C7–C9": 1.42, "C12–C13": 1.48, "C13–C15": 1.49, "C15–C17": 1.46, "C12–C19": 1.47, "C17–C19": 1.44}, "bader_charge_e": -0.36, "bader_charges_e": {"Rh1": 0.14, "C2": -0.12, "C5": -0.06, "C7": -0.07, "C9": -0.1, "C12": -0.2, "C13": -0.1, "C15": -0.1, "C17": -0.08, "C19": -0.1}, "work_function_eV": {"clean": 5.42, "with_it": 4.42}, "d_band_centre_of_the_bonded_atoms_when_clean_eV": -1.77, "largest_move_of_a_slab_atom_Å": 0.29, "wavenumbers_cm-1": "67i 84 89 99 121 130 162 178 181 282 283 313 365 367 390 451 483 525 563 597 608 711 727 751 756 779 802 827 864 878 888 911 918 925 961 985 1000 1021 1083 1099 1169 1177 1184 1228 1254 1293 1316 1356 1389 1441 2854 2927 2945 2985 2994 3027 3047 3071 3079 3097", "structure_Å": "Rh1 0.00 0.00 1.98; C2 1.51 0.86 3.04; H3 1.81 -0.01 3.65; H4 0.89 1.58 3.62; C5 2.62 1.48 2.31; H6 3.59 0.97 2.42; C7 2.72 2.94 2.23; H8 1.80 3.50 2.46; C9 3.96 3.65 2.27; H10 3.96 4.69 2.59; H11 4.88 3.10 2.50; C12 -2.92 -0.54 1.78; C13 -3.48 0.82 1.99; H14 -2.92 1.62 2.48; C15 -4.96 0.69 2.16; H16 -5.52 1.41 2.77; C17 -5.22 -0.74 2.27; H18 -6.16 -1.15 2.65; C19 -3.99 -1.48 2.15; H20 -3.84 -2.51 2.47; Rh(s) -1.90 -1.19 0.17; Rh(s) -0.63 1.22 -0.02; Rh(s) 0.78 -1.28 0.01; Rh(s) 2.07 1.08 0.28; Rh(s) 3.44 3.47 0.19; Rh(s) -4.69 -1.28 0.14; Rh(s) -3.29 1.17 -0.04; Rh(s) -5.94 1.13 0.18"}}, "notes": ["Whatever has over nine atoms other than H is in a wider cell than the rest. Each energy is taken against its own cell's clean slab.", "In rev-vdW-DF2 the top lies below the reactants or the products, so the barrier is only the rise to the higher of those."], "doubts": ["Some of these results are doubtful; see the notes after them."], "notes_on_the_results": {"doubts": ["Rh(cyclo[CCHCHCHCH])(CH2CHCHCH2)* has a ring that lies on the slab, and holds its Rh by only one carbon, so it's well on the way to splitting."]}, "run_times": ["a search for a fragment's poses with the learned potential PET-MAD (120 atoms): 1,234 s on 16 vCPUs (AMD EPYC).", "a search for a step's saddles with the learned potential PET-MAD (120 atoms): 710 s on 16 vCPUs (AMD EPYC).", "rev-vdW-DF2 search for a saddle and its ends in our DFT code, with the learned potential PET-MAD choosing the steps, 2 runs (120 atoms): 1,678 to 2,051 s each on 16 vCPUs (AMD EPYC, Intel Xeon).", "rev-vdW-DF2 relaxation of a slab in our DFT code (100 atoms): 59 s on 16 vCPUs (AMD EPYC).", "rev-vdW-DF2 single point on a slab in our DFT code, with a search for lower electronic states, 3 runs (100 to 120 atoms): 37 to 1,241 s each on 16 vCPUs (AMD EPYC).", "r²SCAN+rVV10 single point on a slab in our DFT code, with a search for lower electronic states, 2 runs (100 to 120 atoms): 352 to 371 s each on 16 vCPUs (AMD EPYC).", "optB88-vdW single point on a slab in our DFT code, with a search for lower electronic states, 2 runs (100 to 120 atoms): 75 to 179 s each on 16 vCPUs (AMD EPYC, Intel Xeon).", "RPBE single point on a slab in our DFT code, with a search for lower electronic states, 2 runs (100 to 120 atoms): 57 to 92 s each on 16 vCPUs (AMD EPYC).", "searches for saddles and their ends with a learned potential, and not DFT (120 atoms): 9 s on one shared H100.", "rev-vdW-DF2 force constants of an adsorbate by finite differences in our DFT code, 4 runs (120 atoms): 993 to 2,682 s each on 16 vCPUs (AMD EPYC, Intel Xeon)."]}